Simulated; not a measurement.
{"property": "hyperfine couplings of a paramagnetic defect, as ESR and ENDOR would see them", "host": "α-Al₂O₃", "formula": "Al2O3", "defect": "La on a site of Al next to an interstitial O", "symbol": "La_Al–O_i", "charge": 2, "spin_S": "1", "method": "Every coupling is calculated by DFT, and not measured, in the plane-wave PAW program VASP 6.6.1 (a patched build), with the tensors as in Szász, Hornos, Marsman and Gali (Phys. Rev. B 88, 075202). Each is under its method's name: the screened hybrid HSE06; DD-PBE0, an unscreened hybrid with a share of 1/ε∞ = 0.322 of exact exchange (with ε∞ from r²SCAN in our DFT code); the meta-GGA r²SCAN; or the GGA PBEsol. With less exact exchange a trapped carrier tends to spread further. The cell has 190 sites, on r²SCAN's lattice from our DFT code, with the Γ point alone, a cutoff of 400 eV and the PAW files Al_GW, La_GW and O. The starting structure and the spin came from an earlier search over sites, shapes and spins, in r²SCAN and HSE06 in our DFT code. HSE06 relaxed it at that spin, aiming at forces under 0.05 eV/Å. Each method was then made self-consistent at that one structure and spin, from HSE06's orbitals. The contact term includes VASP's perturbative term for the core's polarisation at O, which VASP finds with a GGA's potential in every method. It leaves out the frozen core's polarisation at Al and La. No quadrupole coupling is given for La, as the field gradient there depends too much on the PAW file or on spin–orbit coupling. No zero-field splitting is given, since this method can't give one for spins on heavier atoms or on separate anions. The calculation is scalar-relativistic, with no spin–orbit coupling, and so has no g shift and no orbital term. It has no vibrations either. Nuclear spins, moments and abundances are from EasySpin's table, after Stone (IAEA INDC(NDS)-0658 and 0650).", "lab_check": "For nuclei other than transition-metal guests' own, the method passed its check against 73 measured couplings of 45 centres: HSE06's median error in a coupling's size was 7%, with 65 within 30%. DD-PBE0's was 7%, r²SCAN's 10% and PBEsol's 19%. HSE06's median error in 16 measured quadrupole couplings' sizes was 8%, and 58 of 71 centres had the point group of their source's model. Signs weren't checked, and many of the measured values were read from abstracts or from others' tables. Another 8 measured centres have no finished calculation.", "known_error": "In tests in HSE06 on a few centres, the largest coupling of the atom with the most spin changed by up to 7% in a cell twice as large (5 centres, in SiC, AlN, Si₃N₄ and HfO₂), by up to 3% with a higher cutoff and finer grids (9 centres), and by under 1% when relaxed further (10). In the first two of those tests, weaker couplings changed by up to 11% and 6%. All of those were at the Γ point. For five more centres in smaller cells of InGaZnO₄, In₂O₃ and ZnO, three of them at a mean-value point, the higher cutoff and finer grids changed none by over 4%. In narrower gaps the spin reaches further, and the errors are larger: for Se⁺ in Si, in PBEsol, 512 sites on a mesh changed the nearest Si's coupling by about 20%, and a weaker one by over a factor of two. Each PAW file was tested on a few small radicals or free ions, against all-electron X2C in PySCF in the same functional, with the coupling's operator by our own code. Each isotope below has VASP's error in a for the worst test with s-like spin, and for the worst with pure p or d spin, whose a comes from polarisation alone, where there was such a test. Those errors are percentages of the all-electron HSE06 value, and a positive one lies on the side away from zero. With p or d spin, much of r²SCAN's and PBEsol's difference from HSE06 in a is this error in the core's treatment, so b and the atoms' spins compare the functionals more fairly. The field gradients weren't tested in that way. Quadrupole couplings of B, Zn, Ga, Ge and In may be somewhat off. Searching 61 defects again, with three times the random moves, found a lower state at 7 of their 183 stable charges (4%).", "definitions": "Couplings are for H = S·A·I, with the state's whole spin S, and include the sign of the isotope's magnetic moment. The isotropic part a is the contact term. The axial part b is half of the dipolar principal value of largest size, so an axial tensor has a + 2b along its axis and a − b across it. At g = 2, 28.0 MHz splits a line by 1 mT. Vzz is the electric field gradient's principal value of largest size, and η is |Vxx − Vyy|/|Vzz|. In the methods other than HSE06, b and Vzz are from the principal values whose axes lie nearest to HSE06's. An atom's spin is the net spin, in electrons, of all the space that is nearer to it than to any other atom, so a vacancy's is shared among its neighbours. The parts by angular momentum are those within its PAW sphere, which misses much of a diffuse orbital and can take in some of a neighbour's. Places are in Å from the defect's middle. They and the axes are in the Cartesian frame of the primitive cell below. A small v is a vacancy.", "notes": ["The quadrupole coupling of Al may be somewhat too small, through its PAW file."], "structure_in_HSE06": {"in_words": "One La lies 0.62 Å from a 6-fold site of Al, with 11 O at 2.11 to 3.06 Å. One O lies 0.88 Å from a 4-fold site of O, with 1 O at 1.32 Å, 1 Al at 1.79 Å and 1 La at 2.52 Å. Those two atoms are 2.52 Å apart. Of the host's other atoms, these have drawn apart: Al–O from 1.86 to 2.52 Å.", "atoms_as_element_x_y_z_spin": ["O 0.75 0.61 -0.80 0.51", "La -0.75 -0.61 0.80 0.02", "O -0.44 0.95 -1.25 0.28", "Al 1.89 0.76 -2.18 0.00", "O -1.91 -2.36 1.04 0.00", "O -1.74 1.28 1.09 0.00", "O 1.47 -0.83 1.08 0.34", "O 2.67 -0.64 -1.23 0.00", "O 2.39 2.26 -1.18 0.09", "O 0.64 2.16 1.05 0.01", "O 0.02 -1.84 -1.23 0.01", "O -2.29 -0.64 -1.22 0.06", "Al -0.95 2.43 -0.19 0.00", "O 3.19 -2.01 0.88 0.57"]}, "spin_on_all_atoms_by_element": {"HSE06": {"Al": -0.01, "La": 0.02, "O": 1.99}, "DD-PBE0": {"Al": -0.02, "La": 0.02, "O": 2.0}, "r²SCAN": {"Al": -0.01, "La": 0.03, "O": 1.99}, "PBEsol": {"Al": 0.01, "La": 0.03, "O": 1.96}}, "isotopes": {"¹⁷O": {"I": "5/2", "γ/2π_MHz/T": -5.774, "Q_barn": -0.0256, "natural_abundance_percent": 0.038, "tests_on_radicals": {"with s-like spin": {"all_electron_a_in_HSE06_MHz": -275, "VASP's_error_percent": {"HSE06": 3, "r²SCAN": 15, "PBEsol": 6}}, "with pure p spin": {"all_electron_a_in_HSE06_MHz": -58.8, "VASP's_error_percent": {"HSE06": 5, "r²SCAN": 69, "PBEsol": 19}}, "VASP's_error_in_b_in_HSE06_percent": 2}}, "¹³⁹La": {"I": "7/2", "γ/2π_MHz/T": 6.061, "Q_barn": 0.2, "natural_abundance_percent": 99.91, "tests_on_radicals": {"with pure d spin": "none", "with s-like spin": {"all_electron_a_in_HSE06_MHz": 2920, "VASP's_error_percent": {"HSE06": -8, "r²SCAN": -11, "PBEsol": -17}}, "VASP's_error_in_b_in_HSE06_percent": -2}}, "²⁷Al": {"I": "5/2", "γ/2π_MHz/T": 11.103, "Q_barn": 0.1466, "natural_abundance_percent": 100.0, "tests_on_radicals": {"with s-like spin": {"all_electron_a_in_HSE06_MHz": 640, "VASP's_error_percent": {"HSE06": -1, "r²SCAN": -5, "PBEsol": 0}}, "with pure p spin": {"all_electron_a_in_HSE06_MHz": -118, "VASP's_error_percent": {"HSE06": 4, "r²SCAN": 11, "PBEsol": -4}}, "VASP's_error_in_b_in_HSE06_percent": 0}}}, "about_the_shells": "No symmetry was imposed on the runs. The approximate point group has those of the crystal's operations that keep the nearby atoms within 0.07 Å (0.2 Å in a flexible network, if its bonds match), and the main spins and their couplings within 15%, in HSE06 or on a mesh if one was run. Spins and tensors are averaged over it, since the supercell and its k-point often have less symmetry than the defect. Where they split like nuclei by more than that, the group found is too low. A shell is the nuclei of one element that lie about as far from the defect's middle and whose principal values match within about 5% of the largest, by symmetry or by chance. Its values are their mean, and its place, neighbours and axis are those of one of them. Only the defect's own atoms, those with the most spin and the most strongly coupled are given, and none that lies nearly as close to the defect's image in the next cell. The values are for one frozen structure, whose spin can be gathered on fewer atoms than ESR finds. A real centre that hops or tunnels between like distortions shows their average, and one on another of the host's sites may differ.", "approximate_point_group": "C1", "shells": [{"nucleus": "¹⁷O", "count": 1, "role": "the defect's own", "place_Å": "0.75 0.61 -0.80", "from_the_nearest_atom_with_the_most_spin_Å": 3.96, "neighbours": "1 O at 1.32 Å, 1 Al at 1.79 Å and 1 La at 2.52 Å", "spin_on_each_atom": {"HSE06": 0.507, "DD-PBE0": 0.536, "r²SCAN": 0.454, "PBEsol": 0.414}, "spin_in_its_sphere_in_HSE06": {"s": 0.008, "p": 0.444}, "isotropic_a_MHz": {"HSE06": -21.1, "DD-PBE0": -24.6, "r²SCAN": -30.8, "PBEsol": -10.6}, "core's_part_of_a_in_HSE06_MHz": 38.6, "axial_b_MHz": {"HSE06": -46.4, "DD-PBE0": -49.1, "r²SCAN": -41.8, "PBEsol": -36.7}, "principal_values_in_HSE06_MHz": [-114, 25.4, 25.2], "axis_of_b_in_HSE06": "0.30 0.95 0.05", "quadrupole_coupling_eQVzz/h_MHz": {"HSE06": 14.6, "DD-PBE0": 15.1, "r²SCAN": 13.9, "PBEsol": 12.8}, "η_in_HSE06": 0.84}, {"nucleus": "¹³⁹La", "count": 1, "role": "the defect's own", "place_Å": "-0.75 -0.61 0.80", "from_the_nearest_atom_with_the_most_spin_Å": 4.18, "neighbours": "11 O at 2.11 to 3.06 Å", "spin_on_each_atom": {"HSE06": 0.021, "DD-PBE0": 0.018, "r²SCAN": 0.026, "PBEsol": 0.033}, "spin_in_its_sphere_in_HSE06": {"s": 0.002, "p": 0.013, "d": 0.006, "f": 0.002}, "isotropic_a_MHz": {"HSE06": 10.6, "DD-PBE0": 13.5, "r²SCAN": 10.9, "PBEsol": -10.2}, "axial_b_MHz": {"HSE06": 17.3, "DD-PBE0": 15.5, "r²SCAN": 21.2, "PBEsol": 24.1}, "principal_values_in_HSE06_MHz": [45.3, -7.08, -6.49], "axis_of_b_in_HSE06": "0.99 0.01 0.12"}, {"nucleus": "¹⁷O", "count": 1, "role": "the one with the most spin in HSE06", "place_Å": "3.19 -2.01 0.88", "neighbours": "3 Al at 1.88 to 2.01 Å and 1 O at 2.10 Å", "spin_on_each_atom": {"HSE06": 0.569, "DD-PBE0": 0.6, "r²SCAN": 0.502, "PBEsol": 0.435}, "spin_in_its_sphere_in_HSE06": {"s": 0.011, "p": 0.485}, "isotropic_a_MHz": {"HSE06": -29.7, "DD-PBE0": -32.9, "r²SCAN": -41.1, "PBEsol": -17.2}, "core's_part_of_a_in_HSE06_MHz": 39.3, "axial_b_MHz": {"HSE06": -46.6, "DD-PBE0": -49.0, "r²SCAN": -41.4, "PBEsol": -34.9}, "principal_values_in_HSE06_MHz": [-123, 17.0, 16.8], "axis_of_b_in_HSE06": "0.74 -0.54 -0.40", "quadrupole_coupling_eQVzz/h_MHz": {"HSE06": -9.47, "DD-PBE0": -10.2, "r²SCAN": -7.97, "PBEsol": -6.36}, "η_in_HSE06": 0.35}, {"nucleus": "¹⁷O", "count": 1, "place_Å": "1.47 -0.83 1.08", "from_the_nearest_atom_with_the_most_spin_Å": 2.1, "neighbours": "3 Al at 1.85 to 1.94 Å, 1 O at 2.10 Å and 1 La at 2.25 Å", "spin_on_each_atom": {"HSE06": 0.337, "DD-PBE0": 0.329, "r²SCAN": 0.332, "PBEsol": 0.312}, "spin_in_its_sphere_in_HSE06": {"s": 0.011, "p": 0.295}, "isotropic_a_MHz": {"HSE06": -38.4, "DD-PBE0": -41.2, "r²SCAN": -42.1, "PBEsol": -25.8}, "core's_part_of_a_in_HSE06_MHz": 24.1, "axial_b_MHz": {"HSE06": -28.4, "DD-PBE0": -27.9, "r²SCAN": -27.8, "PBEsol": -25.2}, "principal_values_in_HSE06_MHz": [-95.1, -11.0, -9.17], "axis_of_b_in_HSE06": "0.93 -0.37 0.03", "quadrupole_coupling_eQVzz/h_MHz": {"HSE06": -5.07, "DD-PBE0": -5.02, "r²SCAN": -4.75, "PBEsol": -4.1}, "η_in_HSE06": 0.42}, {"nucleus": "¹⁷O", "count": 1, "place_Å": "-0.44 0.95 -1.25", "from_the_nearest_atom_with_the_most_spin_Å": 5.15, "neighbours": "1 O at 1.32 Å, 2 Al at 1.88 to 2.11 Å and 1 La at 2.60 Å", "spin_on_each_atom": {"HSE06": 0.285, "DD-PBE0": 0.287, "r²SCAN": 0.262, "PBEsol": 0.252}, "spin_in_its_sphere_in_HSE06": {"s": 0.005, "p": 0.244}, "isotropic_a_MHz": {"HSE06": -12.8, "DD-PBE0": -14.8, "r²SCAN": -17.7, "PBEsol": -5.71}, "core's_part_of_a_in_HSE06_MHz": 21.7, "axial_b_MHz": {"HSE06": -27.3, "DD-PBE0": -27.9, "r²SCAN": -24.6, "PBEsol": -22.2}, "principal_values_in_HSE06_MHz": [-67.4, 15.4, 13.7], "axis_of_b_in_HSE06": "0.34 0.93 -0.15", "quadrupole_coupling_eQVzz/h_MHz": {"HSE06": -14.9, "DD-PBE0": -15.2, "r²SCAN": -15.0, "PBEsol": -14.2}, "η_in_HSE06": 0.73}, {"nucleus": "¹⁷O", "count": 1, "place_Å": "2.39 2.26 -1.18", "from_the_nearest_atom_with_the_most_spin_Å": 4.81, "neighbours": "4 Al at 1.86 to 2.02 Å", "spin_on_each_atom": {"HSE06": 0.093, "DD-PBE0": 0.082, "r²SCAN": 0.116, "PBEsol": 0.122}, "spin_in_its_sphere_in_HSE06": {"s": 0.003, "p": 0.083}, "isotropic_a_MHz": {"HSE06": -10.1, "DD-PBE0": -10.5, "r²SCAN": -12.4, "PBEsol": -7.65}, "core's_part_of_a_in_HSE06_MHz": 6.78, "axial_b_MHz": {"HSE06": -8.28, "DD-PBE0": -7.49, "r²SCAN": -9.99, "PBEsol": -10.0}, "principal_values_in_HSE06_MHz": [-26.7, -1.85, -1.8], "axis_of_b_in_HSE06": "0.68 0.67 -0.29", "quadrupole_coupling_eQVzz/h_MHz": {"HSE06": 1.76, "DD-PBE0": 1.93, "r²SCAN": 1.33, "PBEsol": 1.2}, "η_in_HSE06": 0.55}, {"nucleus": "¹⁷O", "count": 1, "place_Å": "-2.29 -0.64 -1.22", "from_the_nearest_atom_with_the_most_spin_Å": 6.03, "neighbours": "3 Al at 1.85 to 1.95 Å and 1 La at 2.54 Å", "spin_on_each_atom": {"HSE06": 0.059, "DD-PBE0": 0.049, "r²SCAN": 0.083, "PBEsol": 0.096}, "spin_in_its_sphere_in_HSE06": {"s": 0.002, "p": 0.052}, "isotropic_a_MHz": {"HSE06": -7.66, "DD-PBE0": -7.54, "r²SCAN": -9.99, "PBEsol": -7.0}, "core's_part_of_a_in_HSE06_MHz": 4.23, "axial_b_MHz": {"HSE06": -4.8, "DD-PBE0": -4.11, "r²SCAN": -6.37, "PBEsol": -6.91}, "principal_values_in_HSE06_MHz": [-17.3, -3.27, -2.46], "axis_of_b_in_HSE06": "0.83 0.49 0.28", "quadrupole_coupling_eQVzz/h_MHz": {"HSE06": 2.41, "DD-PBE0": 2.5, "r²SCAN": 2.11, "PBEsol": 2.04}, "η_in_HSE06": 0.89}, {"nucleus": "²⁷Al", "count": 1, "place_Å": "1.60 -2.03 2.49", "from_the_nearest_atom_with_the_most_spin_Å": 2.26, "neighbours": "5 O at 1.78 to 2.02 Å", "spin_on_each_atom": {"HSE06": -0.006, "DD-PBE0": -0.007, "r²SCAN": -0.004, "PBEsol": -0.002}, "spin_in_its_sphere_in_HSE06": {"s": -0.002, "p": -0.004, "d": -0.001}, "isotropic_a_MHz": {"HSE06": -10.2, "DD-PBE0": -11.2, "r²SCAN": -8.14, "PBEsol": -6.29}, "axial_b_MHz": {"HSE06": 0.28, "DD-PBE0": 0.27, "r²SCAN": 0.26, "PBEsol": 0.33}, "principal_values_in_HSE06_MHz": [-10.6, -10.3, -9.6], "axis_of_b_in_HSE06": "0.21 -0.67 0.71", "quadrupole_coupling_eQVzz/h_MHz": {"HSE06": -8.6, "DD-PBE0": -8.66, "r²SCAN": -8.42, "PBEsol": -8.51}, "η_in_HSE06": 0.71}], "agreement_between_methods": {"about": "Each is against HSE06. The overlap is 1 − Σ|s − s′|/Σ(|s| + |s′|) over all atoms, and is 1 where their spins are the same. The counts and the mean are over the shells above that have a principal value of 5 MHz or more in HSE06, and the mean is of the changes' sizes, in the principal value whose axis lies nearest to that of HSE06's largest.", "DD-PBE0": {"overlap_of_the_atoms'_spins": 0.97, "shells_with_the_same_sign_of_a": "8 of 8", "same_strongest_shell": true, "mean_change_in_the_largest_principal_value_percent": 6}, "r²SCAN": {"overlap_of_the_atoms'_spins": 0.93, "shells_with_the_same_sign_of_a": "8 of 8", "same_strongest_shell": true, "mean_change_in_the_largest_principal_value_percent": 12}, "PBEsol": {"overlap_of_the_atoms'_spins": 0.86, "shells_with_the_same_sign_of_a": "7 of 8", "same_strongest_shell": true, "mean_change_in_the_largest_principal_value_percent": 22}}, "host_crystal": {"space_group": "R-3c", "primitive_cell_Å": ["-4.7596 0.0000 0.0000", "2.3798 -4.1219 0.0000", "-2.3798 1.3740 4.3321"], "supercell_matrix": [[-2, -3, -1], [0, 2, -1], [3, 0, -1]], "nearest_image_Å": 12.7}, "run_times": ["a rough start in PBEsol or PBEsol+U, an HSE06 relaxation, and the couplings in HSE06 and then in the three other methods, in VASP (191 atoms): 12,682 s on 16 vCPUs (AMD EPYC)."]}